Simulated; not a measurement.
{"property": "core-level binding energies and their shifts (XPS)", "surface": "bare Si(100), with buckled dimers (p(2×2))", "species": "Si2Cl6 (hexachlorodisilane), adsorbed whole. 1 of its Cl is bonded to 1 Si of the surface; 1 of its Si is bonded to 1 Si of the surface.", "structure_from": "r²SCAN+rVV10 in our DFT code relaxed it, after a search with a learned potential. It's the lowest structure found in which the adsorbate stays whole, but the search also met a lower product of a reaction. In that functional it lies at -1.14 eV from the clean slab and the free adsorbate.", "series": ["Core levels after adsorption of Si2Cl6 on the bare (100) faces of group IV, changing the crystal", "Core levels after adsorption of Si2Cl6 on Si(100), changing how the surface is ended"], "slab": "The slab was cut from the bulk crystal, with 7 atomic layers and an H-capped back. The lowest 2 layers and their H are held. Here its cell has 58 Si, 16 H and 6 Cl in all, on 1.18 nm², which makes 0.85 of the added species per nm². The p(2×2) buckling stands in for the real face's closely related c(4×2).", "definition": "A binding energy is the energy that takes one electron out of that atom's core shell, with the other electrons relaxed and the nuclei held, as in the main line of an X-ray photoelectron spectrum (XPS). It counts from the clean face's vacuum level, with the substrate's own lines held where they are on the clean face, as spectra are aligned in practice. A measured spectrum counts from the sample's Fermi level, and so lies several eV lower, so it's the distances between the lines here, the substrate's included, that compare with one. A shift is this line less the other, so that a positive one is a higher binding energy. Its initial-state part is the change in the depth of the shell's Kohn–Sham level without a hole, and its final-state part is the rest, which is negative where the hole is better screened. Satellites, multiplets and vibrations are left out.", "method": "Plane-wave PAW DFT in VASP 6.6.1, in r²SCAN, HSE06 and PBEsol, all on that one structure, with a cutoff of 450 eV, real-space projectors, Gaussian smearing of 0.05 eV, a shifted 2×2 mesh, and the Coulomb kernel cut off across the vacuum. The PAW files are Si_GW, H and Cl_GW. Each energy is the difference of two self-consistent total energies, with and without the hole (ΔSCF). The hole is spherical and has no spin, and the rest of the core is frozen. The runs have no spin. The electron leaves the slab. Our own classical correction turns the thin slab, with a hole in every cell, into a thick solid with one hole. It treats the hole as a charge in a layered dielectric (after Komsa and Pasquarello, Phys. Rev. Lett. 110, 095505, 2013), whose permittivity is the slab's own answer to a field in r²SCAN. With a hole the bands' fillings are held, with few or no empty bands, so VASP's warnings of too few bands and of their order are expected. The energy is minimised until a step gains under 3 meV, or for at most 16 steps (twice, if those still gain over 30), in PBEsol from the ground state's orbitals, and then in each other functional from the last one's. That aims at the state which grows out of the ground state, though where the hole pulls an empty level down, electrons can drift into it. HSE06 took one point of that mesh, plus r²SCAN's change from there to the whole mesh. Charges are Bader's, from critic2, and count the hole's own. They're only a rough guide to a shift, since a hole makes its atom's basin swell, and the border between two atoms of one element moves easily. So a species' gain of Bader electrons overstates what the hole draws from the slab, most of all where its atom is bonded to the surface. A bond here is a distance within about 0.4 Å of the sum of two covalent radii.", "scale": "The calculation gives only differences, so each functional is made to match one measured line of each element, which no shift depends on: Si 2p3/2 at 107.1 eV in SiH4 gas (our estimate from the 107.3 eV that Ozaki et al., 2016 give for Si 2p, which we take for the doublet's centre); Cl 2p3/2 at 207.39 eV in HCl gas (as given by Beach, 1985).", "known_errors": "Our lab check was on bare and ended faces of Si, Ge, diamond and SiC, small organic molecules on Si and Ge, and bare III–V faces. r²SCAN missed 31 measured shifts between two lines of one element in one sample by 0.12 eV on average, or 25% of their mean size (HSE06 by 0.12 eV and PBEsol by 0.14 eV), and by 0.6 at most, and had the right sign in 24 of the 25 of 0.2 eV or more. It missed 6 distances between lines of unlike elements by 0.17 eV on average, or 0.06% (HSE06 by 0.16 eV and PBEsol by 0.24 eV), and by 0.3 at most. In a change of those from one species or surface to another it missed by 0.23 eV, or 25% of the changes' mean size. That met our own marks. It had no case like this one, with such a species on this sort of substrate, so these values' errors may be larger. On the molecules by which we chose the PAW files, r²SCAN's shifts differed on average from those of all-electron PySCF, whose whole core relaxes, by 0.18 eV for Si (7%; 6 molecules; 0.11 eV in the final-state part alone) and 0.09 eV for Cl (3%; 7 molecules; 0.03 eV in the final-state part alone). In tests on a few insulators and semiconductors, a line moved by 0.03 eV on average and 0.16 at most with the holes twice as far apart, at the same coverage (21 holes, in PBEsol); by 0.03 eV on average and 0.10 at most with a thicker slab (9 holes, in PBEsol); by 0.01 eV on average and 0.08 at most with a finer k-mesh (15 holes, in PBEsol); by 0.03 eV on average and 0.13 at most with a cutoff of 600 eV and exact projectors (9 holes, in r²SCAN). No shift of a surface species from a free molecule was checked against measurements, and such a one also has the error of the face's vacuum level. The lines are for this coverage, and include the field of the species in the other cells. In three PBEsol tests outside metals, a quarter of the coverage moved a line by 0.14 to 0.37 eV, or 14 to 27% of the species' change to the vacuum level. A line also depends on its structure: bonds 0.02 Å shorter moved one molecule's Hf 4f by 0.22 eV.", "substrate": {"about": "Its own lines are of a hole on one atom near the clean slab's middle, which is only 4 Å under its outermost atoms, moved by their initial-state shifts to the mean of that element's atoms there.", "binding_energy_eV": {"Si 2p3/2": {"r²SCAN": 104.24, "HSE06": 104.29, "PBEsol": 104.34}}, "standard_deviation_of_those_atoms'_levels_in_r²SCAN_eV": {"Si": 0.17}, "electronic_permittivity_in_the_slab's_middle_in_r²SCAN": 12.6, "change_of_the_vacuum_level_from_the_clean_face's_in_r²SCAN_eV": 0.28}, "lines": [{"line": "Si 2p3/2", "atom": "Si1", "which_is": "Si in Si2Cl6, bonded to 3 Cl and Si, and to Si of the surface", "atoms_like_it_with_itself": 1, "bond_lengths_ang": {"Cl": [2.08, 2.09, 2.26], "Si": [2.47], "surface Si": [2.35]}, "height_over_the_clean_face's_outermost_heavy_atom_ang": 1.9, "binding_energy_eV": {"r²SCAN": 106.8, "HSE06": 106.91, "PBEsol": 106.64}, "shifts": [{"from": "the substrate's own line", "eV": {"r²SCAN": 2.55, "HSE06": 2.61, "PBEsol": 2.3}, "initial-state_part_in_r²SCAN_eV": 1.95, "final-state_part_in_r²SCAN_eV": 0.6}, {"from": "free Si2Cl6's Si bonded to 3 Cl and Si", "eV": {"r²SCAN": -2.39, "HSE06": -2.39, "PBEsol": -2.41}, "initial-state_part_in_r²SCAN_eV": -0.36, "final-state_part_in_r²SCAN_eV": -2.03}], "in_r²SCAN": {"bader_charge_without_and_with_the_hole_e": [1.93, 0.84], "species'_gain_of_bader_electrons_with_the_hole": 0.75, "correction_for_the_hole's_images_already_included_eV": 2.83}}, {"line": "Cl 2p3/2", "atom": "Cl2", "which_is": "Cl in Si2Cl6, bonded to Si, and to Si of the surface", "atoms_like_it_with_itself": 1, "bond_lengths_ang": {"Si": [2.34], "surface Si": [2.24]}, "height_over_the_clean_face's_outermost_heavy_atom_ang": 1.7, "binding_energy_eV": {"r²SCAN": 205.08, "HSE06": 205.03, "PBEsol": 204.92}, "shifts": [{"from": "free Si2Cl6's Cl bonded to Si", "eV": {"r²SCAN": -1.38, "HSE06": -1.44, "PBEsol": -1.5}, "initial-state_part_in_r²SCAN_eV": 0.93, "final-state_part_in_r²SCAN_eV": -2.31}], "in_r²SCAN": {"bader_charge_without_and_with_the_hole_e": [-0.74, -0.09], "species'_gain_of_bader_electrons_with_the_hole": 0.23, "correction_for_the_hole's_images_already_included_eV": 2.8}}, {"line": "Si 2p3/2", "atom": "Si3", "which_is": "Si in Si2Cl6, bonded to 3 Cl and Si", "atoms_like_it_with_itself": 1, "bond_lengths_ang": {"Cl": [2.04, 2.05, 2.34], "Si": [2.47]}, "height_over_the_clean_face's_outermost_heavy_atom_ang": 3.0, "doubt": "Its energy was slow to settle, probably as electrons drifted into a level that the hole pulls down. So every functional's value may include some or all of that transfer, and a measured line may be split, or lie higher. ", "binding_energy_eV": {"r²SCAN": 107.1, "HSE06": 107.24, "PBEsol": 106.94}, "shifts": [{"from": "the substrate's own line", "eV": {"r²SCAN": 2.86, "HSE06": 2.95, "PBEsol": 2.6}, "initial-state_part_in_r²SCAN_eV": 1.88, "final-state_part_in_r²SCAN_eV": 0.98}, {"from": "free Si2Cl6's Si bonded to 3 Cl and Si", "eV": {"r²SCAN": -2.08, "HSE06": -2.06, "PBEsol": -2.11}, "initial-state_part_in_r²SCAN_eV": -0.43, "final-state_part_in_r²SCAN_eV": -1.65}], "in_r²SCAN": {"bader_charge_without_and_with_the_hole_e": [1.64, 1.27], "species'_gain_of_bader_electrons_with_the_hole": 0.49, "correction_for_the_hole's_images_already_included_eV": 3.01}}, {"line": "Cl 2p3/2", "atom": "Cl4", "which_is": "Cl in Si2Cl6, bonded to Si", "atoms_like_it_with_itself": 1, "bond_lengths_ang": {"Si": [2.26]}, "height_over_the_clean_face's_outermost_heavy_atom_ang": 1.0, "binding_energy_eV": {"r²SCAN": 203.14, "HSE06": 203.08, "PBEsol": 203.12}, "shifts": [{"from": "free Si2Cl6's Cl bonded to Si", "eV": {"r²SCAN": -3.32, "HSE06": -3.38, "PBEsol": -3.3}, "initial-state_part_in_r²SCAN_eV": -1.15, "final-state_part_in_r²SCAN_eV": -2.17}], "in_r²SCAN": {"bader_charge_without_and_with_the_hole_e": [-0.74, -0.06], "species'_gain_of_bader_electrons_with_the_hole": 0.38, "correction_for_the_hole's_images_already_included_eV": 2.75}}, {"line": "Cl 2p3/2", "atom": "Cl5", "which_is": "Cl in Si2Cl6, bonded to Si", "atoms_like_it_with_itself": 4, "bond_lengths_ang": {"Si": [2.08]}, "height_over_the_clean_face's_outermost_heavy_atom_ang": 2.5, "binding_energy_eV": {"r²SCAN": 204.3, "HSE06": 204.27, "PBEsol": 204.22}, "shifts": [{"from": "free Si2Cl6's Cl bonded to Si", "eV": {"r²SCAN": -2.16, "HSE06": -2.2, "PBEsol": -2.2}, "initial-state_part_in_r²SCAN_eV": -0.39, "final-state_part_in_r²SCAN_eV": -1.77}], "in_r²SCAN": {"bader_charge_without_and_with_the_hole_e": [-0.73, -0.02], "species'_gain_of_bader_electrons_with_the_hole": 0.35, "range_of_the_like_atoms'_initial-state_shifts_from_this_one_eV": [-0.07, 0.15], "correction_for_the_hole's_images_already_included_eV": 2.93}}, {"line": "Si 2p3/2", "atom": "Si6", "which_is": "surface Si bonded to 3 Si, and to Cl of the species", "atoms_like_it_with_itself": 1, "bond_lengths_ang": {"Si": [2.35, 2.35, 2.4], "species Cl": [2.24]}, "height_over_the_clean_face's_outermost_heavy_atom_ang": -0.4, "binding_energy_eV": {"r²SCAN": 105.25, "HSE06": 105.37, "PBEsol": 105.24}, "shifts": [{"from": "the substrate's own line", "eV": {"r²SCAN": 1.01, "HSE06": 1.08, "PBEsol": 0.9}, "initial-state_part_in_r²SCAN_eV": 0.91, "final-state_part_in_r²SCAN_eV": 0.1}], "in_r²SCAN": {"bader_charge_without_and_with_the_hole_e": [0.14, -0.72], "correction_for_the_hole's_images_already_included_eV": 2.54}}, {"line": "Si 2p3/2", "atom": "Si7", "which_is": "surface Si bonded to 3 Si, and to Si of the species", "atoms_like_it_with_itself": 1, "bond_lengths_ang": {"Si": [2.35, 2.36, 2.4], "species Si": [2.35]}, "height_over_the_clean_face's_outermost_heavy_atom_ang": -0.3, "binding_energy_eV": {"r²SCAN": 104.43, "HSE06": 104.53, "PBEsol": 104.51}, "shifts": [{"from": "the substrate's own line", "eV": {"r²SCAN": 0.19, "HSE06": 0.23, "PBEsol": 0.17}, "initial-state_part_in_r²SCAN_eV": 0.16, "final-state_part_in_r²SCAN_eV": 0.03}], "in_r²SCAN": {"bader_charge_without_and_with_the_hole_e": [0.2, -1.38], "correction_for_the_hole's_images_already_included_eV": 2.59}}], "agreement_of_the_functionals": {"shifts_whose_sign_they_agree_on": 9, "shifts_whose_sign_they_disagree_on": 0, "their_mean_span": "0.13 eV, or 7% of the shifts' mean size"}, "clean_face's_top_atoms'_binding_energies_in_r²SCAN_eV": ["Si bonded to 3 Si, 0.0 Å deep: 103.74", "Si bonded to 4 Si, 1.5 Å deep: 104.27", "Si bonded to 3 Si, 0.7 Å deep: 104.46"], "structure": {"about": "In Å, with z along the outward normal. The atoms with lines are numbered, and the rest of the species and the slab's nearest atoms follow.", "cell_ang": [[10.872, 0.0, 0.0], [0.0, 10.872, 0.0], [0.0, 0.0, 24.0]], "atoms": ["Si1 0.00 0.00 0.00", "Cl2 -2.70 2.88 -0.23", "Si3 -1.03 1.95 1.11", "Cl4 1.22 -1.66 -0.94", "Cl5 -1.59 -1.23 0.56", "Si6 -2.06 2.51 -2.34", "Si7 -0.36 0.83 -2.17", "Cl -2.12 1.76 2.83", "Cl 0.14 3.63 1.32", "Cl 1.48 0.33 1.44", "Si -1.06 4.39 -3.36", "Si 1.44 1.72 -3.39", "Si -3.91 1.52 -3.39", "Si -1.25 -0.96 -3.42", "Si 3.56 -3.08 -2.57", "Si 1.54 -3.91 -3.39", "Si 0.12 3.02 -4.88", "Si -2.57 0.33 -4.91"]}, "run_times": ["the ground state of a slab in VASP, in PBEsol and then r²SCAN, with its answer to a field (80 atoms): 305 s on 16 vCPUs (AMD EPYC).", "the ground state of a slab in VASP, in PBEsol and then r²SCAN and then HSE06 (80 atoms): 684 s on 16 vCPUs (AMD EPYC).", "a core hole of a slab in VASP, in PBEsol and then r²SCAN, 7 runs (80 atoms): 177 to 452 s each on 16 vCPUs (AMD EPYC, Intel Xeon).", "a core hole of a slab in VASP, in PBEsol and then r²SCAN and then HSE06, 7 runs (80 atoms): 364 to 544 s each on 16 vCPUs (AMD EPYC, Intel Xeon)."]}